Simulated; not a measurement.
{"formula": "PdP2", "space_group": "C2/c", "property": "band gap", "method": {"name": "HSE06, without phonons or spin–orbit coupling, but for the values that name the coupling", "program": "dft", "known_error": "In our tests on nine compounds of Pd, Pt or Ir without moments, none an oxide, fluoride or chloride, HSE06 missed the measured gap by 0.3 eV on average, either way."}, "notes": ["HSE06's band edges were sought on its k-mesh, at points where the ground state's bands lie at or near their edges, and where its own levels pointed to a narrower gap. So a place that symmetry doesn't fix is usually taken from those bands, and is only rough.", "Coordinates of k are in the reciprocal axes of the conventional cell."], "structure": {"cell": {"a": 6.895, "b": 5.864, "c": 5.887, "beta": 121.67}, "sites": [["Pd", "4c", 0.25, 0.25, 0], ["P", "8f", 0.1862, 0.1241, 0.334]], "relaxed_in": "r²SCAN", "starting_structure": "a calculated one from the Materials Project"}, "values": {"band_gap_eV": 1.0, "gap_type": "indirect", "valence_top_at": "near k = (0, 0.4, 0)", "conduction_bottom_at": "near k = (0.53, 0, −0.68)", "least_direct_gap_eV": 1.39, "least_direct_gap_at": "zone-boundary point k = (0.5, 0.5, −0.5)", "band_gap_with_spin_orbit_eV": 0.99}, "measured": ["Measured: band gap 0.65 eV."], "ground_state": {"method": "r²SCAN", "program": "dft", "energy_above_hull_meV_per_atom": 0, "band_gap_eV": 0.56, "magnetic_order": "none"}, "notes_on_the_results": {"notes": ["The gap with spin–orbit coupling is HSE06's, less the 0.01 eV that the coupling takes from the gap in r²SCAN on this structure."]}, "run_times": {"this_property": ["HSE06 single point with band energies (6 atoms, 150 k-points, bands at 10 k-points): 53 s on 16 vCPUs (AMD EPYC).", "r²SCAN+SOC single point with band energies (6 atoms, 144 k-points, with a search for the band edges): 36 s on 16 vCPUs (AMD EPYC).", "Together these used 24 vCPU-minutes.", "Of these, the runs added for a study of the band edges with spin–orbit coupling used 9.6 vCPU-minutes."]}}